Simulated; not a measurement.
{"formula": "Mg5Pt6Sb", "space_group": "Immm", "property": "electric field gradients and quadrupole couplings", "method": {"name": "r²SCAN", "program": "dft", "known_error": "These runs use's own PAW data, which differ from the ground state's."}, "notes": ["The gradients are for atoms at rest. Vzz is the tensor's principal value of largest size. A coupling is the size of eQVzz/h, for the isotope's tabulated quadrupole moment Q (Stone, IAEA, INDC(NDS)-0833, 2021). A site's number counts its element's sites in the structure's order.", "Spin–orbit coupling is left out, which can move the gradients at and beside Pt and Sb. In our tests it moved some heavy elements' by next to nothing, and Bi's in Bi₂Se₃ by over half."], "caution": "Some of these results are doubtful; see the notes after them.", "structure": {"cell": {"a": 4.175, "b": 7.368, "c": 12.461}, "sites": [["Mg", "2a", 0, 0, 0], ["Mg", "4i", 0, 0, 0.3279], ["Mg", "4j", 0.5, 0, 0.1647], ["Pt", "4h", 0, 0.2531, 0.5], ["Pt", "8l", 0, 0.2503, 0.1678], ["Sb", "2d", 0.5, 0, 0.5]], "relaxed_in": "r²SCAN", "starting_structure": "a calculated one from the Alexandria database"}, "values": {"sites": {"Mg1": {"Vzz_1e21_V_per_m2": 0.5, "asymmetry": 0.04, "isotope": "25Mg", "quadrupole_coupling_size_MHz": 2.39, "highest_NQR_line_MHz": 0.717}, "Mg2": {"Vzz_1e21_V_per_m2": -1.1, "asymmetry": 0.18, "isotope": "25Mg", "quadrupole_coupling_size_MHz": 5.28, "highest_NQR_line_MHz": 1.57}, "Mg3": {"Vzz_1e21_V_per_m2": -0.7, "asymmetry": 0.11, "isotope": "25Mg", "quadrupole_coupling_size_MHz": 3.37, "highest_NQR_line_MHz": 1.01}, "Pt1": {"Vzz_1e21_V_per_m2": 13.6, "asymmetry": 0.42, "Vzz_axis": "along b"}, "Pt2": {"Vzz_1e21_V_per_m2": 15.0, "asymmetry": 0.3, "Vzz_axis": "along b"}, "Sb": {"Vzz_1e21_V_per_m2": 6.1, "asymmetry": 0.77, "isotope": "121Sb", "quadrupole_coupling_size_MHz": 80.0, "highest_NQR_line_MHz": 22.0}}}, "ground_state": {"method": "r²SCAN", "program": "dft", "energy_above_hull_meV_per_atom": 50, "magnetic_order": "none"}, "notes_on_the_results": {"notes": ["By Löwdin's projections in the DFT code, Pt1's d orbitals hold 9.30 electrons, and dxy + dx²−y² − (dxz + dyz)/2 − dz² is −0.06, with z along the axis of Vzz; Pt2's d orbitals hold 9.33 electrons, and dxy + dx²−y² − (dxz + dyz)/2 − dz² is −0.09, with z along the axis of Vzz. These counts move charge from anions to cations, so they compare only between sites with like neighbours, and to about 0.03 electron. A positive imbalance makes Vzz more positive, but uneven p orbitals, which aren't counted, often outweigh it.", "The gradient at Pt1 and Pt2 is what is left of large parts that cancel.", "At Mg1, Mg2, Mg3 and Sb, a coarser mesh of k-points may change the gradient by up to a quarter, or by 0.04 × 10²¹ V/m² where it is small.", "We haven't compared a gradient at Pt1 and Pt2 with measurement, so the known error doesn't cover it."]}, "run_times": {"this_property": ["r²SCAN single point with electric field gradients (12 atoms, 1,080 k-points): 88 s on 4 vCPUs (Intel Xeon).", "r²SCAN single point with electric field gradients on a coarser k-mesh as a check (12 atoms, 480 k-points): 29 s on 4 vCPUs (Intel Xeon).", "r²SCAN single point (12 atoms, 480 k-points): 9 s on 16 vCPUs (AMD EPYC).", "Together these used 10 vCPU-minutes."]}}